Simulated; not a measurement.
{"formula": "Tl3YI6", "space_group": "C2", "property": "effective masses", "method": {"name": "r²SCAN+rVV10 without spin–orbit coupling or phonons, as the bare bands' conductivity masses, averaged over each edge's carriers at 300 K", "program": "The DFT code and BoltzTraP2 26.3.1", "known_error": "Without spin–orbit coupling, masses in compounds of Tl, Pb, Bi, Po or At can be far off, and in our tests on two lead chalcogenides were about four times the measured ones or more."}, "notes": ["A carrier's mass is the harmonic mean over directions.", "The distance to the next band is the least at one k-point, among the states within 0.1 eV of the edge.", "Spin–orbit coupling on its heavy atoms can change the masses markedly.", "Coordinates of k are in the reciprocal axes of the conventional cell.", "The remaining notes are on the crystal's structure and ground state.", "The gap of a halide in r²SCAN+rVV10 is typically 25 to 35% too narrow, by our tests.", "With spin–orbit coupling a gap in r²SCAN+rVV10 is usually too narrow, so it needn't be nearer the real one than the gap without."], "values": {"electron_mass_mₑ": 0.64, "electron_masses_by_direction_mₑ": {"along b": 0.58, "at 8° from [10−1]": 0.62, "at 11° from [101]": 0.75}, "electron_density_of_states_mass_mₑ": 0.61, "effective_density_of_conduction_states_at_300_K_per_cm3": 1.2e+19, "conduction_bottom_at": "Γ", "distance_to_the_next_conduction_band_eV": 0.3, "hole_mass_mₑ": 0.68, "hole_masses_by_direction_mₑ": {"along b": 0.49, "at 4° from the normal to the bc plane": 0.6, "at 4° from c": 1.4}, "hole_density_of_states_mass_mₑ": 0.69, "effective_density_of_valence_states_at_300_K_per_cm3": 1.4e+19, "valence_top_at": "zone-boundary point k = (0, 1, 0)", "distance_to_the_next_valence_band_eV": 0.33}, "structure": {"cell": {"a": 8.304, "b": 14.623, "c": 7.904, "beta": 112.82}, "sites": [["Tl", "2a", 0, 0, 0], ["Tl", "2a", 0, 0.3413, 0], ["Tl", "2b", 0, 0.8461, 0.5], ["Y", "2a", 0, 0.6691, 0], ["I", "4c", 0.2145, 0.6677, 0.763], ["I", "4c", 0.2436, 0.8137, 0.2461], ["I", "4c", 0.2358, 0.5255, 0.2515]], "relaxed_in": "r²SCAN+rVV10", "starting_structure": "a calculated one, made by putting other elements into a structure from the Materials Project or the Crystallography Open Database and relaxing it with the learned potential PET-OMat"}, "ground_state": {"method": "r²SCAN+rVV10", "program": "dft", "energy_above_hull_meV_per_atom": 42, "magnetic_order": "none"}, "notes_on_the_results": {"notes": ["The remaining notes are on the crystal's structure and ground state.", "Another structure of this formula, one built by analogy with a form of Tl₃BiI₆, in space group P2_1/c, lies 34 meV per atom below the crystal."]}, "run_times": {"this_property": ["r²SCAN+rVV10 single point with band energies, 5 runs (10 atoms, 3×3×3 k-mesh): from 14 s (bands at 39 k-points) to 59 s (bands at 320 k-points) on 16 vCPUs, summing to 2.6 min.", "r²SCAN+rVV10 single point with band energies (10 atoms, 3×3×3 k-mesh, bands at 5 k-points): 23 s on 4 vCPUs (Intel Xeon).", "BoltzTraP2, band interpolation and Boltzmann transport (10 atoms, 6 bands, 539 irreducible k-points): 14 s on 4 vCPUs (Intel Xeon).", "Together these used 44 vCPU-minutes."]}}